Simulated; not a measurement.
{"formula": "Ba3MoO6", "space_group": "C2/m", "property": "effective masses", "method": {"name": "r²SCAN without spin–orbit coupling or phonons, as the bare bands' conductivity masses, averaged over each edge's carriers at 300 K", "program": "The DFT code and BoltzTraP2 26.3.1", "known_error": "In our tests against HSE06 with spin–orbit coupling, r²SCAN's mean masses were 8% off for the electrons of 12 semiconductors and 13% off for the holes of nine, which were mostly too light."}, "notes": ["A carrier's mass is the harmonic mean over directions.", "The distance to the next band is the least at one k-point, among the states within 0.1 eV of the edge.", "Coordinates of k are in the reciprocal axes of the conventional cell.", "The remaining notes are on the crystal's structure and ground state.", "The gap in r²SCAN is typically 20 to 30% too narrow, by our tests."], "structure": {"cell": {"a": 10.503, "b": 6.091, "c": 6.315, "beta": 123.38}, "sites": [["Ba", "2a", 0, 0, 0], ["Ba", "4i", 0.243, 0, 0.7272], ["Mo", "2d", 0, 0.5, 0.5], ["O", "4i", 0.2956, 0, 0.1996], ["O", "8j", 0.0588, 0.2769, 0.3523]], "relaxed_in": "r²SCAN", "starting_structure": "a calculated one from the Alexandria database"}, "values": {"electron_mass_mₑ": 0.95, "electron_masses_by_direction_mₑ": {"along b": 0.67, "at 20° from c": 0.89, "at 20° from the normal to the bc plane": 1.9}, "electron_density_of_states_mass_mₑ": 1.0, "effective_density_of_conduction_states_at_300_K_per_cm3": 2.6e+19, "conduction_bottom_at": "zone-boundary point k = (1, 0, 0)", "distance_to_the_next_conduction_band_eV": 0.67, "hole_mass_mₑ": 2.0, "hole_masses_by_direction_mₑ": {"at 4° from the normal to the bc plane": 1.6, "at 4° from c": 1.8, "along b": 3.0}, "hole_density_of_states_mass_mₑ": 2.0, "effective_density_of_valence_states_at_300_K_per_cm3": 7.1e+19, "valence_top_at": "zone-boundary point k = (0, 0, 0.5)", "distance_to_the_next_valence_band_eV": 0.19}, "ground_state": {"method": "r²SCAN", "program": "dft", "energy_above_hull_meV_per_atom": 26, "magnetic_order": "none"}, "run_times": {"this_property": ["r²SCAN single point with band energies (10 atoms, 60 k-points, bands at 95 k-points): 19 s on 4 vCPUs (Intel Xeon).", "r²SCAN single point with band energies, 4 runs (10 atoms, 60 k-points): from 6 s (bands at 292 k-points) to 15 s (bands at 320 k-points) on 16 vCPUs, summing to 33 s.", "BoltzTraP2, band interpolation and Boltzmann transport (10 atoms, 5 bands, 607 irreducible k-points): 8 s on 4 vCPUs (Intel Xeon).", "Together these used 11 vCPU-minutes."]}}